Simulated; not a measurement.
{"formula": "Y3IrC4", "space_group": "Immm", "property": "Mössbauer parameters", "of": {"nucleus": "193Ir"}, "method": {"name": "r²SCAN", "program": "dft", "known_error": "These runs use's own PAW data, which differ from the ground state's."}, "notes": ["Spin–orbit coupling is left out, which can move the gradients at and beside Ir. In our tests it moved some heavy elements' by next to nothing, and Bi's in Bi₂Se₃ by over half.", "The line was fitted to shifts from −2.26 to +0.26 mm/s, so one outside that range may be further off."], "values": {"sites": {"Ir": {"isomer_shift_mm_per_s": 0.36, "quadrupole_splitting_mm_per_s": 2.64, "Vzz_1e21_V_per_m2": 16.3, "asymmetry": 0.57, "Vzz_axis": "along a"}}}, "structure": {"cell": {"a": 3.795, "b": 4.536, "c": 12.936}, "sites": [["Y", "2a", 0, 0, 0], ["Y", "4j", 0.5, 0, 0.3121], ["Ir", "2c", 0.5, 0.5, 0], ["C", "8l", 0, 0.3393, 0.3769]], "relaxed_in": "r²SCAN", "starting_structure": "a guess, made by putting other elements into another crystal's structure, and relaxing or resizing it with learned potentials"}, "ground_state": {"method": "r²SCAN", "program": "dft", "energy_above_hull_meV_per_atom": 79, "magnetic_order": "none"}, "notes_on_the_results": {"notes": ["The parameters are for atoms at rest. Velocities are for the γ ray of 73 keV. The splitting has the sign of eQVzz, for the ground level's tabulated quadrupole moment Q of +751 mb (Stone, IAEA, INDC(NDS)-0833, 2021).", "By Löwdin's projections in the DFT code, Ir's d orbitals hold 7.73 electrons, and dxy + dx²−y² − (dxz + dyz)/2 − dz² is −0.28, with z along the axis of Vzz. These counts move charge from anions to cations, so they compare only between sites with like neighbours, and to about 0.03 electron. A positive imbalance makes Vzz more positive, but uneven p orbitals, which aren't counted, often outweigh it.", "The isomer shift is against Ir metal, from the density at the nucleus by a straight line that is fitted to the measured shifts of 7 sites. So few sites make the known error itself unsure, and five of them are complex ions, which we calculated in salts of our own choice."]}, "run_times": {"this_property": ["r²SCAN single point with electric field gradients (8 atoms, 3,840 k-points): 1.9 min on 4 vCPUs (Intel Xeon).", "r²SCAN single point with electric field gradients on a coarser k-mesh as a check (8 atoms, 1,875 k-points): 28 s on 4 vCPUs (Intel Xeon).", "r²SCAN single point (8 atoms, 784 k-points): 22 s on 4 vCPUs (AMD EPYC).", "Together these used 11 vCPU-minutes."]}}